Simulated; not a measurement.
{"formula": "Y2Rh5GeB2", "space_group": "P4/mbm", "property": "optical response and colour of a metal", "method": {"name": "r²SCAN", "program": "dft", "known_error": "In our tests on 21 metals, its reflectance near 633 nm missed the measured one by 4 percentage points in the median, but by 19 to 28 in copper, TiN and AuAl₂, and in an earlier test by 38 in VN."}, "notes": ["The spectrum is that of independent particles, without local fields or spin–orbit coupling. The free electrons' damping isn't calculated, but taken as 0.1 eV. The transitions between bands are smeared by 0.1 eV, and their lifetimes, which would smooth peaks and dips, are left out.", "A reflectance is a flat surface's at normal incidence, and the colour is that of its mirror reflection in daylight. They and ε are means over polarisations. The film is free-standing and has that mean ε, and the sunlight is AM1.5G. The sphere is far smaller than the wavelength, and a value for a range is a mean over photon energy.", "The lowest plasmon is taken as the first energy at which ε₁ rises through zero with an ε₂ under 2, or under 5 if that zero is sharp. The strongest peak of energy loss can lie far higher. Over 8 eV ε₁ often grazes zero, so the plasmon can be many eV wide, and another zero could have counted. Its energy hasn't been tested against measurement."], "values": {"unscreened_plasma_energy_of_free_electrons_eV": 3.0, "least_unscreened_plasma_energy_over_polarisations_eV": 1.57, "polarisation_of_plasmon_and_onset": "along c", "lowest_plasmon_eV": 13.0, "interband_onset_eV": null, "reflectance_percent": {"450 nm": 46, "550 nm": 49, "633 nm": 47, "650 nm": 47}, "permittivity_at_633_nm": {"ε1": 6.7, "ε2": 18}, "interband_ε2": {"0.5 eV": 58, "0.75 eV": 48, "1 eV": 31, "1.25 eV": 24, "1.5 eV": 19, "2 eV": 18, "3 eV": 14, "5 eV": 11}, "colour_CIELAB": {"L*": 75, "a*": -1, "b*": 2, "C*": 2}, "sunlight_absorbed_by_an_opaque_piece_percent": 47, "daylight_through_a_10_nm_film_percent": 25, "width_of_hyperbolic_range_eV": 0.0, "absorption_of_a_small_sphere_in_water_um2_per_um3": {"400 to 700 nm": 13, "700 to 1350 nm": 5.9}, "mean_interband_ε2_from_800_to_2500_nm": 34}, "structure": {"cell": {"a": 9.349, "c": 3.236}, "sites": [["Y", "4g", 0.1757, 0.6757, 0], ["Rh", "2c", 0, 0.5, 0.5], ["Rh", "8j", 0.0698, 0.2182, 0.5], ["Ge", "2a", 0, 0, 0], ["B", "4g", 0.3784, 0.8784, 0]], "relaxed_in": "r²SCAN", "starting_structure": "a calculated one from the Alexandria database"}, "ground_state": {"method": "r²SCAN", "program": "dft", "energy_above_hull_meV_per_atom": 17, "magnetic_order": "none"}, "notes_on_the_results": {"notes": ["The free electrons' plasma energy is 3.00 eV (1.6 across c and 4.7 along c). The plasmon is given for light polarised along c, where the crystal conducts best. That polarisation's ε₁ first rises through zero at 1.61 eV, but with an ε₂ of 12 that is too damped to count as a plasmon. The lowest zero that is sharp, or has little loss, is the plasmon at 13.00 eV.", "Up to 8 eV, the mean ε₂ of the transitions between bands has a local peak of 59 at 0.5 eV. For light polarised along c, the ε₂ of the transitions between bands is already over 1 at 0.3 eV, the lowest energy that is looked at, so no onset is given. A clear window, in which it stays under 1 just above the plasmon, is looked for only where the plasmon lies under 5 eV.", "At 633 nm, depending on the polarisation, it reflects 50% across c and 43% along c, a contrast of 7 points.", "The absorption of a small sphere of it in water has no strong, clear peak between 0.5 and 5 eV, but rises to 36 μm² per μm³ by 5 eV. The sphere's plasmon needs ε₁ near −3.5 and a small ε₂.", "From 0.3 eV, the lowest energy that is looked at, to 1.60 eV, ε₁ is negative for one polarisation and positive for another, and that is the widest of several such stretches. But to count as hyperbolic it has to be larger in size than ε₂ in both, and no such range is 0.05 eV wide. Within that stretch it comes nearest at 0.30 eV, where ε is 48 + 67i across c and −152 + 99i along c."]}, "run_times": {"this_property": ["r²SCAN single point with independent-particle optics (20 atoms, 224 k-points, 112-point k-mesh for the optics, 289 bands, k·p interpolation between the k-points): 5.4 min on 4 vCPUs (Intel Xeon)."]}}